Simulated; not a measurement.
{"formula": "UFe3B2", "space_group": "P6/mmm", "property": "plasma frequency and Fermi velocity", "method": {"name": "r²SCAN", "program": "The DFT code and BoltzTraP2 26.3.1", "known_error": "In our tests on 28 metals, its plasma frequencies missed the measured ones by 13% in the median and were mostly too high, most of all in the magnets Fe and FeSn, at 1.7 and 2.6 times the measured."}, "notes": ["BoltzTraP2 interpolated the bands from 252 irreducible k-points. The sums over the Fermi surface are at 300 K, without spin–orbit coupling. The plasma frequency is Drude's, unscreened. All electrons are taken to have one mean free path λ, which isn't calculated. Correlations that make electrons heavier are left out.", "In reality an actinide's 5f bands are much changed by spin–orbit coupling and by correlation, which are left out, so these figures are only a rough guide wherever those bands reach the Fermi level.", "These are the figures of the magnetic order that is given, and can change much with that order.", "The remaining notes are on the crystal's structure and ground state.", "r²SCAN puts the magnetic metals Cr, Fe and Co too low in energy beside many of their compounds, so one that has been made can seem unstable, most of all where that element is among its competing phases.", "A partly filled 5f shell has several states in r²SCAN, and a calculation can end in one that is up to 0.1 eV per atom above the lowest, with another gap and another ranking of the magnetic orders. In our tests, r²SCAN's volumes for metals with moments on uranium ran from 4% too small to 7% too large.", "DFT can miss strong correlation in the 5f bands of uranium, so the real states at the Fermi level may be quite different.", "r²SCAN can give a metal moments that are too large, or that the real one lacks, and can choose the wrong order."], "caution": "The crystal's structure or ground state is in some doubt; see the notes after the results.", "structure": {"cell": {"a": 5.016, "c": 2.997}, "sites": [["U", "1a", 0, 0, 0], ["Fe", "3g", 0.5, 0, 0.5], ["B", "2c", "1/3", "2/3", 0]], "relaxed_in": "r²SCAN", "starting_structure": "a measured one from the Crystallography Open Database"}, "values": {"plasma_frequency_eV": 4.06, "rms_fermi_velocity_1e5_m_per_s": 3.32, "resistivity_times_mean_free_path_1e-16_ohm_m2": 11.9, "lowest_plasma_frequency_eV": 3.09, "highest_plasma_frequency_eV": 5.51, "resistivity_times_mean_free_path_along_best_axis_1e-16_ohm_m2": 7.38, "resistivity_times_mean_free_path_along_worst_axis_1e-16_ohm_m2": 17.1, "spin_polarisation_of_current_percent": 29}, "ground_state": {"method": "r²SCAN", "program": "dft", "energy_above_hull_meV_per_atom": 60, "magnetic_order": "ferrimagnetic"}, "notes_on_the_results": {"notes": ["The plasma frequency is 3.09 eV in the ab plane and 5.51 along c, with a root mean square of 4.06.", "The resistivity times λ is 17.1 × 10⁻¹⁶ Ω m² in the ab plane and 7.38 along c, with a harmonic mean of 11.9.", "The mean plasma frequency is 3.27 eV for the majority spin and 2.42 eV for the minority spin, which add in squares. In these sums the two spins have 0.13 and 0.50 states per eV and atom, with root-mean-square velocities of 5.93 and 2.21 × 10⁵ m/s. With one relaxation time, the current's spin polarisation is 29%, in favour of the majority spin.", "The remaining notes are on the crystal's structure and ground state.", "The ground state's moments on uranium are the spins alone, without the orbital moments that spin–orbit coupling brings. The real moments on uranium, and their order, may be quite different, and in many such metals they vanish."]}, "run_times": {"this_property": ["r²SCAN single point with band energies (6 atoms, 1,700 k-points, bands at 108 k-points, spin-polarised): 58 s on 4 vCPUs (AMD EPYC).", "r²SCAN single point with band energies, 2 runs (6 atoms, 1,700 k-points, spin-polarised): 20 s (bands at 320 k-points) and 25 s (bands at 252 k-points) on 16 vCPUs (AMD EPYC).", "BoltzTraP2, band interpolation and Boltzmann transport, 2 runs (6 atoms, 17 bands): 12 s (252 irreducible k-points) and 16 s (108 irreducible k-points) on 4 vCPUs (Intel Xeon).", "Together these used 18 vCPU-minutes."]}}